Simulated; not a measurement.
{"formula": "GdCu5", "space_group": "F-43m", "property": "relaxed structure and formation energy", "method": {"name": "r²SCAN", "program": "dft", "known_error": "On alloys and other crystals with few anions or none in our tests, it missed measured formation enthalpies by 0.05 eV per atom and volumes by 1.5% on average. Its competing phases and elements may have used any of our builds. Put on one zero, their energies agreed within 0.13 meV per atom in nine of ten, but about one magnetic run in fifty ended in another state."}, "notes": ["A learned potential took the relaxation's first steps, and DFT finished it. No distortion of lower symmetry was looked for, except any that an order of spins or orbitals brings, so the crystal may be unstable against one.", "The hull is built from a list of measured and predicted phases of these elements, in the same method. Most of those were relaxed by a learned potential and then loosely by DFT, which in a few left the potential's cell as it was.", "In our tests the cohesive energies of 22 transition metals missed by 0.4 eV per atom on average, and a compound carries its elements' errors in proportion.", "The states at the Fermi level are averaged over about 0.1 eV.", "A label such as Cu1 counts that element's sites, in the structure's order.", "The formation energy is relative to ferromagnetic hcp Gd and fcc Cu.", "r²SCAN can choose the wrong magnetic order in a metal."], "values": {"formation_energy_eV_per_atom": -0.141, "energy_above_hull_meV_per_atom": 26, "cohesive_energy_eV_per_atom": 4.06, "band_gap_eV": 0.0, "states_at_fermi_level_per_eV_per_atom": 0.46, "unenhanced_sommerfeld_coefficient_mJ_per_K2_per_mol_of_atoms": 1.1, "density_g_per_cm3": 9.19, "volume_Å3_per_atom": 14.31, "magnetic_order": "antiferromagnetic", "kind_of_order_is_decided_in_this_method": true, "net_moment_μB_per_formula_unit": 0.0, "dimensions_of_bonding": 3, "is_polar": false, "nearest_neighbours_Å": {"Cu–Cu": 2.45, "Gd–Cu": 2.91}, "neighbours": {"Gd": "16 Cu (12 at 2.91 and 4 at 3.03 Å)", "Cu1": "12 Cu at 2.90 Å and 4 Gd at 3.03 Å", "Cu2": "9 Cu (3 at 2.45, 3 at 2.51 and 3 at 2.90 Å) and 3 Gd at 2.91 Å [icosahedron]"}, "lowest_mixture_of_other_formulas": [{"formula": "GdCu6", "space_group": "Pnma", "share_of_atoms": 0.583, "formation_energy_eV_per_atom": -0.127, "structure_is_from": "the Materials Project"}, {"formula": "GdCu4", "space_group": "C2/m", "share_of_atoms": 0.417, "formation_energy_eV_per_atom": -0.173, "structure_is_by_analogy": true}], "energy_above_that_mixture_meV_per_atom": 6}, "measured": ["Measured on GdCu5 (P6/mmm): volume 15.02 Å³/atom (diffraction).", "Measured on GdCu5 (P6/mmm): volume 14.93 Å³/atom (diffraction)."], "structure": {"cell": {"a": 7.003}, "sites": [["Gd", "4a", 0, 0, 0], ["Cu", "4c", 0.25, 0.25, 0.25], ["Cu", "16e", 0.6234, 0.6234, 0.6234]], "relaxed_in": "r²SCAN", "before_relaxation": {"source": "a calculated one from the Open Quantum Materials Database", "space_group": "F-43m", "cell": {"a": 7.042}, "sites": [["Gd", "4a", 0, 0, 0], ["Cu", "4c", 0.25, 0.25, 0.25], ["Cu", "16e", 0.6236, 0.6236, 0.6236]]}}, "notes_on_the_results": {"notes": ["The crystal lies 26 meV per atom above another structure of this formula, a measured one (COD 1524183) in space group P6/mmm. That structure has a formation energy of −0.167 eV per atom and 14.7 Å³ per atom, and is listed with 6 atoms in its primitive cell. On its own mesh of k-points, that structure's gap is zero in r²SCAN.", "The relaxed crystal is itself among the listed phases, one built by analogy with a form of TbCu₅."]}, "run_times": {"relaxation_and_ground_state": ["r²SCAN single point, 5 runs (spin-polarised): from 10 s (6 atoms, 5×5×5 k-mesh) to 36 s (12 atoms, 256 k-points, light settings) on 4 vCPUs (AMD EPYC), summing to 1.7 min.", "r²SCAN single point, 2 runs (spin-polarised): 24 s (12 atoms, 512 k-points) and 25 s (24 atoms, 128 k-points, light settings) on 16 vCPUs (AMD EPYC).", "r²SCAN relaxation (6 atoms, 432 k-points, spin-polarised, 4 steps): 14 s on 4 vCPUs (AMD EPYC).", "r²SCAN single point with band energies (12 atoms, 512 k-points, bands at 150 k-points, spin-polarised): 33 s on 16 vCPUs (AMD EPYC).", "Together these used 30 vCPU-minutes."]}}